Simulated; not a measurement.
{"formula": "Mg2SiSe4", "space_group": "Pnma", "property": "point defect", "of": {"defect": "Si vacancy"}, "method": {"name": "r²SCAN supercell at one k-point, searched from several starting structures in PBEsol, corrected for its size, and set against HSE06's band edges", "program": "VASP 6.6.1, with our DFT code for the band edges and the permittivity, and pydefect 0.10.1 for the correction", "known_error": "This sort of defect wasn't checked systematically, but donors' levels deeper than 0.1 eV were 0.4 eV from measured ones on average, and anion vacancies' 0.6 eV, and localised holes were up to 0.8 eV too deep; formation energies were 0.5 eV off for Schottky and Frenkel pairs, nearly all in halides, and a like calculation of neutral oxygen vacancies was 0.8 eV off."}, "notes": ["Charges from +2 to −4 were calculated, in a supercell of 56 atoms whose images lie 10.0 Å apart. There, at one mean-value k-point, away from Γ, VASP relaxed 50 defect structures with PBEsol, and then, with r²SCAN, the best at each charge that the defect held. A relaxation stops, often at its first step in the second functional, once it is predicted to gain under 4 meV more in the first or 8 meV in the second, and that gain is counted. One that runs out of steps may have up to 50 meV left. The size correction (after Kumagai and Oba) uses a static permittivity of 9.4 to 10.7 by axis.", "At a charge of −2 or above, the vacancy's holes can bond the anions around it in many ways. So further starting structures brought those anions together, or moved one towards the empty site. The most promising new structures, if any, were also relaxed in r²SCAN, and count where it finds them clearly lower. A still lower one isn't ruled out.", "The remaining notes are on the crystal's structure and ground state.", "The gap in r²SCAN is typically 20 to 30% too narrow, by our tests."], "caution": "Some of these results are doubtful; see the notes after them.", "structure": {"cell": {"a": 13.405, "b": 7.831, "c": 6.254}, "sites": [["Mg", "4a", 0, 0, 0], ["Mg", "4c", 0.2318, 0.25, 0.4939], ["Si", "4c", 0.4111, 0.25, 0.9045], ["Se", "4c", 0.0677, 0.25, 0.7431], ["Se", "4c", 0.4076, 0.25, 0.2646], ["Se", "8d", 0.1673, 0.5212, 0.2491]], "relaxed_in": "r²SCAN", "starting_structure": "a calculated one from the Materials Project"}, "values": {"host_band_gap_eV": 3.07, "stable_charges": null, "transition_levels": [{"charges": "-2/-3", "above_valence_band_eV": null, "below_conduction_band_eV": null}, {"charges": "-3/-4", "above_valence_band_eV": 2.56, "below_conduction_band_eV": 0.51, "kind": "hole localised at the defect"}], "formation_energy_with_fermi_level_at_valence_band_top_eV": {"+2": 0.06, "+1": 0.9, "0": 2.19, "-2": null, "-3": 7.83, "-4": 10.39}, "formation_energy_with_fermi_level_in_mid_gap_eV": null, "growth_for_these_energies": {"favours_the_defect": "most", "chemical_potentials_from_elements_at_0_K_eV": {"Si": -1.64}, "in_equilibrium_with": ["solid MgSe₂ from the Materials Project"]}, "opposite_growth": {"chemical_potentials_from_elements_at_0_K_eV": {"Si": 0.0}, "in_equilibrium_with": ["elemental Si"], "adds_to_formation_energy_eV": 1.64}, "unpaired_electrons": {"-3": 1, "-4": 0}}, "ground_state": {"method": "r²SCAN", "program": "our DFT code", "energy_above_hull_meV_per_atom": 0, "magnetic_order": "none"}, "notes_on_the_results": {"notes": ["Aligned by the mean electrostatic potential, HSE06's valence-band top lies 0.35 eV below r²SCAN's, and its conduction-band bottom 0.11 eV above r²SCAN's, whose gap is 2.61 eV with the supercell's settings. Unless it is said below, a deep level stays put while those edges move, so its depth changes by that edge's shift.", "At the level (−3/−4) the hole is localised on a single Se (one with 3 Mg neighbours). Its energy is taken from the orbital that it empties, in the distorted cell with that orbital filled, since r²SCAN would spread it out, and moves with the valence-band top from r²SCAN to HSE06.", "At a charge of −4, its 4 nearest Se (at first 2.25 to 2.29 Å away) move by up to 0.4 Å outwards and 0.1 Å inwards. At a charge of 0, one Se atom nearby moves 2.1 Å, into the empty site, and then has 2 Se at 2.38 Å. At a charge of +1, with one unpaired electron and 90% of the atoms' spin on two Se, one Se atom nearby moves 2.0 Å, into the empty site, and then has 2 Se at 2.37 Å. At a charge of +2, one Se atom nearby moves 2.2 Å, into the empty site, and then has 3 Se at 2.39 Å. At a charge of −3 the defect has the localised hole. 68% of its orbital is on one Se, with 15% in all on two more Se nearby. The first Se's 3 bonds to Mg, of 2.50 to 2.55 Å, lengthen by between 0.11 and 0.14 Å. The Se moves 0.26 Å out of the plane of those three.", "The following capture's numbers are only for information, and aren't settled, since it isn't known whether both of its states are stable. At a charge of +1 the defect can capture an electron from the conduction-band bottom, which frees 1.78 eV. The atoms then move, by 6.7 amu^½ Å in mass-weighted distance, and give 0.72 eV to phonons, so the emission peaks at 1.06 eV. Of that relaxation, 0.14 eV is the correction for the cell's size, mostly for the ions' polarisation beyond it. The motion and its forces are only those within the cell. By the forces that set off that motion, the phonons' mean energy is 22 meV, and so the Huang–Rhys factor is 33. That makes the band 0.30 eV wide at half its height in the cold, and 0.47 eV at 300 K. The two states' parabolas cross 0.39 eV up, which is the classical barrier to capture without light. Any error in HSE06's gap passes into these energies.", "These further numbers aren't settled. States at a charge of −1 and −2 aren't counted, since this method can't put a further, loosely held hole on the same footing as the trapped first one. If they are counted, then by r²SCAN's own states, at +2, +1, 0, −1, −2, −3 and −4, without the trapped one, the metastable (−1/−2) lies 1.30 eV below the conduction-band bottom, (0/−2) lies 1.13 eV below the conduction-band bottom and (−2/−3) lies 1.09 eV below the conduction-band bottom.", "With the Fermi level at the conduction-band bottom, Mg on Si's site and a distant vacancy of Mg together cost 2.8 eV less, so there this vacancy may turn into such a pair. Whether a charge more positive than −2 is stable isn't known, since that turns on an energy that this method can't give.", "These numbers aren't settled, and are only for information. The charges that came out stable are +2, +1, 0, −3 and −4. With the Fermi level at the valence-band top, the formation energy came out at 7.58 eV or less at a charge of −2. A bound isn't a run's energy, but that of the next charge with a weakly bound carrier added. Counted from the valence-band top, the runs put the level (+2/+1) at 0.85 eV, the level (+1/0) at 1.29 eV and the level (0/−3) at 1.88 eV. In mid-gap the formation energy came out at 2.19 eV.", "With the Fermi level less than 0.47 eV below the conduction-band bottom its energy is below zero, so it would form until it had pushed the Fermi level back.", "The size correction reaches 3.3 eV, so the energy at a charge of −4 is less sure. At a charge of +2 it has in effect become Se on Si's site beside a vacancy of Se. No barrier to that change was calculated, so a plain vacancy may persist, with other levels. Only the nearest neighbours are listed, so longer bonds may be left out. HSE06 often makes so wide a gap too narrow, by a few tenths of an eV or, in the widest, by over 2 eV, so levels may lie further from one edge or both than is given, and one just inside the true gap may be missed. The edges' error also passes into the formation energies of charged states, and of those with a shallow or localised carrier."]}, "run_times": {"this_property": ["Our DFT code, r²SCAN single point (28 atoms, 18 k-points): 23 s on 4 vCPUs (AMD EPYC).", "Our DFT code, HSE06 single point (28 atoms, 18 k-points): 1.9 min on 32 vCPUs (AMD EPYC).", "Our DFT code, r²SCAN single point with band energies (28 atoms, 32 k-points, bands at 4 k-points): 14 s on 16 vCPUs (AMD EPYC).", "Our DFT code, r²SCAN DFPT Γ-point phonons, permittivity and Born charges with their ground state (28 atoms, 24 k-points, further k-points of its own for the field's response): 3.7 min on 16 vCPUs (AMD EPYC).", "pydefect, finite-size charge corrections, 58 runs: 2 to 5 s each on 4 vCPUs, summing to 2.4 min.", "Its runs, timed or not, include those on the perfect crystal, and any on an element, but not those behind its hull of competing phases."]}}